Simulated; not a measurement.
{"formula": "Zr3MnAl3Ge2", "space_group": "P-62m", "property": "Bader charges", "method": {"name": "r²SCAN, with Bader's analysis of the density", "program": "our DFT code", "known_error": "In our tests on over 100 crystals, our DFT code's and VASP's mean charges of an element differed by 0.01 e in the median, and by about 0.3 e at most, in perchlorates, where our DFT code's match a calculation with all the electrons."}, "notes": ["A Bader charge is not an oxidation state: in a salt it's usually smaller, and in an alloy it also counts how the atoms share the space.", "Our own script averages the atoms' charges, and gives any maximum of the density on a bond between two like atoms of a non-metal or metalloid to those atoms.", "Electrons between the atoms, as in an electride, count as an atom's unless the density has a maximum there.", "The remaining notes are on the crystal's structure and ground state.", "r²SCAN can give a metal moments that are too large, or that the real one lacks, and can choose the wrong order."], "values": {"mean_charges_e": {"Zr": 1.34, "Mn": -2.81, "Al": 1.11, "Ge": -2.26}, "mean_basin_volumes_Å3": {"Zr": 15.5, "Mn": 24.3, "Al": 10.4, "Ge": 26.3}}, "structure": {"cell": {"a": 6.678, "c": 4}, "sites": [["Zr", "3f", 0.4012, 0, 0], ["Mn", "1a", 0, 0, 0], ["Al", "3g", 0.7681, 0, 0.5], ["Ge", "2d", "1/3", "2/3", 0.5]], "relaxed_in": "r²SCAN", "starting_structure": "a calculated one from the Alexandria database"}, "ground_state": {"method": "r²SCAN", "program": "our DFT code", "energy_above_hull_meV_per_atom": 70, "magnetic_order": "antiferromagnetic"}, "run_times": {"this_property": ["Our DFT code, r²SCAN single point with Bader charges (18 atoms, 300 k-points, spin-polarised): 85 s on 16 vCPUs (AMD EPYC)."]}}